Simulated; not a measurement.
{"pair": "Na–Al", "atomic_numbers": [11, 13], "series": ["Short-range repulsion between Na and another atom", "Short-range repulsion between Al and another atom"], "about": "The energy of two neutral atoms as they're pushed together, over that of the separate atoms in the same method. It sets how an ion scatters and slows in plasma etching, sputtering and implantation. Each value is that of the lowest electronic state found with the nuclei at rest. A real collision can be too fast to stay in that state, and can eject electrons, and in a solid the neighbours change the last few eV.", "method": "All-electron calculations in PySCF, spin-unrestricted, with scalar relativity (spin-free X2C), Gaussian nuclei, density fitting and no spin–orbit coupling. The basis is Dyall's uncontracted all-electron triple-zeta one, to which we added even-tempered diffuse functions, and d and f functions in its gaps. It has no counterpoise correction. Of the functionals, r²SCAN is the main one, and only ωB97M-V has a term for dispersion.", "search": "At each distance r²SCAN searched the spins and the numbers of filled σ, π, δ and φ orbitals, in the like double-zeta basis, with real orbitals and the symmetry C2v. It moved one electron at a time, tried the neighbouring distances' configurations and orbitals, and tried opposite spins on the two atoms. The other methods ranked up to twelve of its configurations within 2 eV of its lowest, in that basis. Its own lowest few and each of theirs were then run in the triple-zeta basis, where each method gives its lowest. They all start from r²SCAN's orbitals, so they can miss a state that it puts higher or lacks, as where Hartree–Fock would part the two spins further, or slide into another of the same symmetry. No solution's stability was tested, so one may be a saddle point, and too high. For each free atom, up to eight within 2 eV were run in every method. A d-block atom was also run from every high-spin filling of its s and d orbitals, and of their hybrids. Under about 100 eV, Hartree–Fock then made a like search of its own for the pair, and gives the lower of its two results. MP2 and CCSD(T) weren't run on that search's states.", "correlated_methods": "CCSD(T) is unrestricted MP2 in the triple-zeta basis, plus the difference between CCSD(T) and MP2 in the double-zeta one, without its highest empty orbitals. For the pair it's the lowest over the configurations that are lowest in r²SCAN, ωB97M-V or MP2. A run with an amplitude over 0.6 has broken down, and isn't counted, for the pair or for an atom. CCSD(T) also needs the same Hartree–Fock determinant in both bases. So under 100 eV it isn't given where a jump in the difference between their MP2 correlation energies suggests otherwise, as at about 0.2% of points. MP2 and CCSD(T) correlate all 24 electrons.", "formulas": "ZBL, Kr–C and Molière aren't calculations of this pair. They're the general screened Coulomb formulas that simulators of sputtering and implantation use, with the last two on Firsov's screening length, as in SDTrimSP's manual (Mutzke et al., report IPP 2019-02).", "numerical_checks": "A sample of 89 pairs was searched again, about twice as widely. Atoms with open d shells are the hardest to search, and there is one such atom in 39 of those pairs, and two in 14. Of the sample's 1845 distances, the second search was over 0.05 eV lower at 5 (at worst by 0.08 eV, for Mg–La at 2.2 Å, or 4% of its energy of 2.11 eV), and the first at 4 (at worst by 0.12 eV, for Br–Zr at 2 Å, or 7.1% of its energy of -1.67 eV). At 24 test geometries of 12 pairs, a much finer grid, exact integrals on the same density, and dropping fewer nearly dependent functions each moved r²SCAN's repulsion by at most 0.004 eV, and at most 0.7%.", "lab_check": "This sort of pair hasn't been checked against measurements, which we have only for pairs of noble gases. Pairs of noble gases missed our check against 26 curves of 14 pairs, which were fitted to the scattering of fast beams between 1954 and 1974, and mostly come from one review (Leonas, Sov. Phys. Usp. 15, 266 (1973)). At the middles of those curves, from 0.4 to 78 eV, r²SCAN's closest approach is off by a mean 5.4% (the mark was 5%, the signed mean is +3.7% and the worst 13%), CCSD(T)'s by 5.4% and the ZBL formula's by 9.7%. In its changes between pairs, of a mean 0.61 Å, r²SCAN is off by 21% (the mark was a third), with the right sign in 219 of the 222 over 0.1 Å.", "free_atoms_in_r²SCAN": {"Na": {"spin": 1, "highest_filled_level_eV": -3.11}, "Al": {"spin": 1, "highest_filled_level_eV": -3.33}}, "energies_eV": [{"distance_Å": 0.1, "r²SCAN": 10696.1, "LDA": 10684.7, "PBE0": 10695.5, "ωB97M-V": 10698.4, "Hartree–Fock": 10706.8, "MP2": 10697.0, "CCSD(T)": 10698.7, "ZBL": 10239.1, "Kr–C": 10685.2, "Molière": 10198.2}, {"distance_Å": 0.125, "r²SCAN": 7513.7, "LDA": 7502.0, "PBE0": 7512.9, "ωB97M-V": 7515.5, "Hartree–Fock": 7525.3, "MP2": 7514.7, "CCSD(T)": 7516.2, "ZBL": 7133.9, "Kr–C": 7474.4, "Molière": 7148.0}, {"distance_Å": 0.15, "r²SCAN": 5556.7, "LDA": 5545.0, "PBE0": 5555.8, "ωB97M-V": 5558.2, "Hartree–Fock": 5567.8, "MP2": 5558.2, "CCSD(T)": 5559.5, "ZBL": 5216.5, "Kr–C": 5493.6, "Molière": 5261.2}, {"distance_Å": 0.2, "r²SCAN": 3321.6, "LDA": 3311.8, "PBE0": 3321.1, "ωB97M-V": 3323.2, "Hartree–Fock": 3331.4, "MP2": 3324.1, "CCSD(T)": 3324.9, "ZBL": 3062.1, "Kr–C": 3271.4, "Molière": 3144.2}, {"distance_Å": 0.25, "r²SCAN": 2109.4, "LDA": 2101.5, "PBE0": 2108.8, "ωB97M-V": 2110.4, "Hartree–Fock": 2116.4, "MP2": 2111.1, "CCSD(T)": 2111.5, "ZBL": 1948.7, "Kr–C": 2120.7, "Molière": 2054.4}, {"distance_Å": 0.3, "r²SCAN": 1397.0, "LDA": 1390.4, "PBE0": 1396.2, "ωB97M-V": 1397.5, "Hartree–Fock": 1401.8, "MP2": 1397.8, "CCSD(T)": 1398.0, "ZBL": 1308.5, "Kr–C": 1452.7, "Molière": 1427.3}, {"distance_Å": 0.35, "r²SCAN": 962.9, "LDA": 957.2, "PBE0": 962.1, "ωB97M-V": 963.1, "Hartree–Fock": 966.5, "MP2": 963.2, "CCSD(T)": 963.3, "ZBL": 913.8, "Kr–C": 1034.5, "Molière": 1037.0}, {"distance_Å": 0.4, "r²SCAN": 690.3, "LDA": 685.2, "PBE0": 689.4, "ωB97M-V": 690.3, "Hartree–Fock": 693.1, "MP2": 690.4, "CCSD(T)": 690.4, "ZBL": 658.0, "Kr–C": 758.2, "Molière": 779.2}, {"distance_Å": 0.45, "r²SCAN": 514.4, "LDA": 509.7, "PBE0": 513.5, "ωB97M-V": 514.3, "Hartree–Fock": 516.9, "MP2": 514.4, "CCSD(T)": 514.4, "ZBL": 485.6, "Kr–C": 568.3, "Molière": 600.6}, {"distance_Å": 0.5, "r²SCAN": 398.1, "LDA": 393.7, "PBE0": 397.2, "ωB97M-V": 397.9, "Hartree–Fock": 400.5, "MP2": 398.2, "CCSD(T)": 398.1, "ZBL": 365.8, "Kr–C": 433.8, "Molière": 472.2}, {"distance_Å": 0.6, "r²SCAN": 261.1, "LDA": 257.5, "PBE0": 260.8, "ωB97M-V": 261.4, "Hartree–Fock": 264.7, "MP2": 262.4, "CCSD(T)": 262.1, "ZBL": 218.0, "Kr–C": 264.1, "Molière": 304.7}, {"distance_Å": 0.7, "r²SCAN": 157.7, "LDA": 155.3, "PBE0": 157.5, "ωB97M-V": 157.9, "Hartree–Fock": 159.7, "MP2": 157.9, "CCSD(T)": 157.9, "ZBL": 136.7, "Kr–C": 168.3, "Molière": 204.5}, {"distance_Å": 0.8, "r²SCAN": 93.7, "LDA": 92.03, "PBE0": 93.61, "ωB97M-V": 94.0, "Hartree–Fock": 94.94, "MP2": 93.74, "CCSD(T)": 93.72, "ZBL": 89.01, "Kr–C": 111.1, "Molière": 141.0}, {"distance_Å": 0.9, "r²SCAN": 57.32, "LDA": 56.12, "PBE0": 57.38, "ωB97M-V": 57.69, "Hartree–Fock": 58.34, "MP2": 57.43, "CCSD(T)": 57.38, "ZBL": 59.7, "Kr–C": 75.55, "Molière": 99.02}, {"distance_Å": 1.0, "r²SCAN": 36.46, "LDA": 35.56, "PBE0": 36.6, "ωB97M-V": 36.87, "Hartree–Fock": 37.4, "MP2": 36.66, "CCSD(T)": 36.59, "ZBL": 40.98, "Kr–C": 52.57, "Molière": 70.52}, {"distance_Å": 1.1, "r²SCAN": 24.2, "LDA": 23.51, "PBE0": 24.39, "ωB97M-V": 24.62, "Hartree–Fock": 25.1, "MP2": 24.47, "CCSD(T)": 24.38, "ZBL": 28.68, "Kr–C": 37.28, "Molière": 50.77}, {"distance_Å": 1.2, "r²SCAN": 16.74, "LDA": 16.2, "PBE0": 16.95, "ωB97M-V": 17.16, "Hartree–Fock": 17.63, "MP2": 17.07, "CCSD(T)": 16.97, "ZBL": 20.4, "Kr–C": 26.85, "Molière": 36.87}, {"distance_Å": 1.3, "r²SCAN": 12.01, "LDA": 11.58, "PBE0": 12.22, "ωB97M-V": 12.41, "Hartree–Fock": 12.88, "MP2": 12.38, "CCSD(T)": 12.27, "ZBL": 14.72, "Kr–C": 19.59, "Molière": 26.96}, {"distance_Å": 1.4, "r²SCAN": 8.855, "LDA": 8.496, "PBE0": 9.053, "ωB97M-V": 9.231, "Hartree–Fock": 9.712, "MP2": 9.237, "CCSD(T)": 9.129, "ZBL": 10.76, "Kr–C": 14.44, "Molière": 19.84}, {"distance_Å": 1.5, "r²SCAN": 6.637, "LDA": 6.327, "PBE0": 6.816, "ωB97M-V": 6.985, "Hartree–Fock": 7.472, "MP2": 7.018, "CCSD(T)": 6.913, "ZBL": 7.952, "Kr–C": 10.74, "Molière": 14.67}, {"distance_Å": 1.6, "r²SCAN": 5.002, "LDA": 4.728, "PBE0": 5.161, "ωB97M-V": 5.322, "Hartree–Fock": 5.81, "MP2": 5.371, "CCSD(T)": 5.27, "ZBL": 5.941, "Kr–C": 8.042, "Molière": 10.9}, {"distance_Å": 1.8, "r²SCAN": 2.793, "LDA": 2.574, "PBE0": 2.914, "ωB97M-V": 3.062, "Hartree–Fock": 3.535, "MP2": 3.115, "CCSD(T)": 3.026, "ZBL": 3.416, "Kr–C": 4.59, "Molière": 6.086}, {"distance_Å": 2.0, "r²SCAN": 1.446, "LDA": 1.119, "PBE0": 1.504, "ωB97M-V": 1.636, "Hartree–Fock": 2.143, "MP2": 1.655, "CCSD(T)": 1.608, "ZBL": 2.033, "Kr–C": 2.666, "Molière": 3.44}, {"distance_Å": 2.2, "r²SCAN": 0.397, "LDA": 0.163, "PBE0": 0.468, "ωB97M-V": 0.615, "Hartree–Fock": 1.114, "MP2": 0.619, "CCSD(T)": 0.572, "ZBL": 1.248, "Kr–C": 1.568, "Molière": 1.964}, {"distance_Å": 2.4, "r²SCAN": -0.221, "LDA": -0.38, "PBE0": -0.135, "ωB97M-V": -0.007, "Hartree–Fock": 0.443, "MP2": 0.018, "CCSD(T)": -0.031, "ZBL": 0.786, "Kr–C": 0.932, "Molière": 1.131}, {"distance_Å": 2.6, "r²SCAN": -0.547, "LDA": -0.736, "PBE0": -0.45, "ωB97M-V": -0.459, "Hartree–Fock": 0.077, "MP2": -0.294, "CCSD(T)": -0.45, "ZBL": 0.506, "Kr–C": 0.558, "Molière": 0.656}], "closest_approach": {"about": "The turning point of a head-on collision with that energy in the centre-of-mass frame, by interpolating each method's energies.", "values": [{"energy_eV": 1, "distance_Å": {"r²SCAN": 2.076, "LDA": 2.021, "PBE0": 2.086, "ωB97M-V": 2.114, "Hartree–Fock": 2.228, "MP2": 2.115, "CCSD(T)": 2.106, "ZBL": 2.294, "Kr–C": 2.373, "Molière": 2.445}, "formulas'_errors_in_%_of_r²SCAN's_distance": {"ZBL": 10.5, "Kr–C": 14.3, "Molière": 17.8}, "of_the_methods_but_Hartree–Fock": {"spread_in_%_of_r²SCAN's_distance": 4.5, "against_ZBL": "all stop the atoms closer together"}}, {"energy_eV": 3, "distance_Å": {"r²SCAN": 1.776, "LDA": 1.753, "PBE0": 1.79, "ωB97M-V": 1.807, "Hartree–Fock": 1.868, "MP2": 1.813, "CCSD(T)": 1.803, "ZBL": 1.849, "Kr–C": 1.956, "Molière": 2.049}, "formulas'_errors_in_%_of_r²SCAN's_distance": {"ZBL": 4.1, "Kr–C": 10.1, "Molière": 15.3}, "of_the_methods_but_Hartree–Fock": {"spread_in_%_of_r²SCAN's_distance": 3.4, "against_ZBL": "all stop the atoms closer together"}}, {"energy_eV": 10, "distance_Å": {"r²SCAN": 1.359, "LDA": 1.347, "PBE0": 1.366, "ωB97M-V": 1.372, "Hartree–Fock": 1.389, "MP2": 1.372, "CCSD(T)": 1.368, "ZBL": 1.424, "Kr–C": 1.524, "Molière": 1.629}, "formulas'_errors_in_%_of_r²SCAN's_distance": {"ZBL": 4.7, "Kr–C": 12.1, "Molière": 19.9}, "of_the_methods_but_Hartree–Fock": {"spread_in_%_of_r²SCAN's_distance": 1.9, "against_ZBL": "all stop the atoms closer together"}}, {"energy_eV": 30, "distance_Å": {"r²SCAN": 1.046, "LDA": 1.04, "PBE0": 1.048, "ωB97M-V": 1.05, "Hartree–Fock": 1.054, "MP2": 1.048, "CCSD(T)": 1.048, "ZBL": 1.087, "Kr–C": 1.166, "Molière": 1.266}, "formulas'_errors_in_%_of_r²SCAN's_distance": {"ZBL": 3.9, "Kr–C": 11.4, "Molière": 21.0}, "of_the_methods_but_Hartree–Fock": {"spread_in_%_of_r²SCAN's_distance": 0.9, "against_ZBL": "all stop the atoms closer together"}}, {"energy_eV": 100, "distance_Å": {"r²SCAN": 0.787, "LDA": 0.784, "PBE0": 0.787, "ωB97M-V": 0.788, "Hartree–Fock": 0.79, "MP2": 0.787, "CCSD(T)": 0.787, "ZBL": 0.772, "Kr–C": 0.827, "Molière": 0.897}, "formulas'_errors_in_%_of_r²SCAN's_distance": {"ZBL": -1.9, "Kr–C": 5.0, "Molière": 14.0}, "of_the_methods_but_Hartree–Fock": {"spread_in_%_of_r²SCAN's_distance": 0.5, "against_ZBL": "all stop the atoms farther apart"}}, {"energy_eV": 300, "distance_Å": {"r²SCAN": 0.568, "LDA": 0.564, "PBE0": 0.567, "ωB97M-V": 0.568, "Hartree–Fock": 0.57, "MP2": 0.569, "CCSD(T)": 0.568, "ZBL": 0.537, "Kr–C": 0.573, "Molière": 0.604}, "formulas'_errors_in_%_of_r²SCAN's_distance": {"ZBL": -5.4, "Kr–C": 1.0, "Molière": 6.4}, "of_the_methods_but_Hartree–Fock": {"spread_in_%_of_r²SCAN's_distance": 0.7, "against_ZBL": "all stop the atoms farther apart"}}, {"energy_eV": 1000, "distance_Å": {"r²SCAN": 0.3446, "LDA": 0.3438, "PBE0": 0.3445, "ωB97M-V": 0.3447, "Hartree–Fock": 0.3452, "MP2": 0.3447, "CCSD(T)": 0.3447, "ZBL": 0.337, "Kr–C": 0.3553, "Molière": 0.3561}, "formulas'_errors_in_%_of_r²SCAN's_distance": {"ZBL": -2.2, "Kr–C": 3.1, "Molière": 3.3}, "of_the_methods_but_Hartree–Fock": {"spread_in_%_of_r²SCAN's_distance": 0.3, "against_ZBL": "all stop the atoms farther apart"}}, {"energy_eV": 3000, "distance_Å": {"r²SCAN": 0.2108, "LDA": 0.2104, "PBE0": 0.2108, "ωB97M-V": 0.2108, "Hartree–Fock": 0.2111, "MP2": 0.2109, "CCSD(T)": 0.2109, "ZBL": 0.2021, "Kr–C": 0.2094, "Molière": 0.2051}, "formulas'_errors_in_%_of_r²SCAN's_distance": {"ZBL": -4.1, "Kr–C": -0.7, "Molière": -2.7}, "of_the_methods_but_Hartree–Fock": {"spread_in_%_of_r²SCAN's_distance": 0.2, "against_ZBL": "all stop the atoms farther apart"}}]}, "momentum_transfer_cross_section": {"about": "The classical scattering integral of 1 − cos θ over the impact area, at that energy in the centre-of-mass frame, by our own quadrature. A calculated curve counts only where it's positive, so the pair's attraction is left out. The nuclear stopping is the energy that the moving atom loses to one at rest, integrated over the impact area, and so is that area times half its loss in a head-on collision. It's for the elements' mean masses, and leaves out electronic stopping.", "values": [{"energy_eV": 100, "area_Å²": {"r²SCAN": 2.31, "LDA": 2.29, "PBE0": 2.31, "ωB97M-V": 2.32, "Hartree–Fock": 2.33, "MP2": 2.31, "CCSD(T)": 2.31, "ZBL": 2.35, "Kr–C": 2.7, "Molière": 3.2}, "formulas'_errors_in_%_of_r²SCAN's_area": {"ZBL": 1.4, "Kr–C": 16.6, "Molière": 38.4}, "nuclear_stopping": {"Na on Al": {"energy_in_the_laboratory_eV": 185, "eV_Å²": {"r²SCAN": 213.0, "ZBL": 216.0}}, "Al on Na": {"energy_in_the_laboratory_eV": 217, "eV_Å²": {"r²SCAN": 250.0, "ZBL": 253.0}}}}, {"energy_eV": 300, "area_Å²": {"r²SCAN": 1.31, "LDA": 1.3, "PBE0": 1.31, "ωB97M-V": 1.31, "Hartree–Fock": 1.32, "MP2": 1.31, "CCSD(T)": 1.31, "ZBL": 1.19, "Kr–C": 1.36, "Molière": 1.56}, "formulas'_errors_in_%_of_r²SCAN's_area": {"ZBL": -9.4, "Kr–C": 3.7, "Molière": 19.2}, "nuclear_stopping": {"Na on Al": {"energy_in_the_laboratory_eV": 556, "eV_Å²": {"r²SCAN": 361.0, "ZBL": 328.0}}, "Al on Na": {"energy_in_the_laboratory_eV": 652, "eV_Å²": {"r²SCAN": 424.0, "ZBL": 384.0}}}}, {"energy_eV": 1000, "area_Å²": {"r²SCAN": 0.529, "LDA": 0.526, "PBE0": 0.529, "ωB97M-V": 0.529, "Hartree–Fock": 0.531, "MP2": 0.529, "CCSD(T)": 0.529, "ZBL": 0.499, "Kr–C": 0.562, "Molière": 0.592}, "formulas'_errors_in_%_of_r²SCAN's_area": {"ZBL": -5.8, "Kr–C": 6.2, "Molière": 11.9}, "nuclear_stopping": {"Na on Al": {"energy_in_the_laboratory_eV": 1852, "eV_Å²": {"r²SCAN": 487.0, "ZBL": 459.0}}, "Al on Na": {"energy_in_the_laboratory_eV": 2174, "eV_Å²": {"r²SCAN": 571.0, "ZBL": 539.0}}}}, {"energy_eV": 3000, "area_Å²": {"r²SCAN": 0.21, "LDA": 0.21, "PBE0": 0.21, "ωB97M-V": 0.21, "Hartree–Fock": 0.211, "MP2": 0.21, "CCSD(T)": 0.211, "ZBL": 0.196, "Kr–C": 0.215, "Molière": 0.212}, "formulas'_errors_in_%_of_r²SCAN's_area": {"ZBL": -6.6, "Kr–C": 2.2, "Molière": 0.6}, "nuclear_stopping": {"Na on Al": {"energy_in_the_laboratory_eV": 5556, "eV_Å²": {"r²SCAN": 581.0, "ZBL": 542.0}}, "Al on Na": {"energy_in_the_laboratory_eV": 6521, "eV_Å²": {"r²SCAN": 682.0, "ZBL": 636.0}}}}]}, "electronic_states": {"about": "In r²SCAN. The screening is the energy as a share of the bare nuclei's repulsion. The spin is the excess of electrons with one spin over those with the other, or 2S. Where S² is well over S(S + 1), the determinant mixes several spin states, and its spin needn't be the true ground state's. Other methods' spins are given where their lowest configuration's differs. A dipole is positive if the second atom's end is. The next configuration's energy is over the lowest's, and is given only where one that was run lies within 1 eV. It has to differ in its numbers of σ, π, δ or φ electrons, or of doubly filled orbitals.", "values": [{"distance_Å": 0.1, "screening": 0.519, "electrons": "12 σ, 12 π", "spin": 0, "S²": 0.0, "highest_filled_level_eV": -1.26, "dipole_D": -0.35, "spin_in_other_methods": {"Hartree–Fock": 2}, "next_configuration_eV": 0.61, "starts_tried": 9}, {"distance_Å": 0.125, "screening": 0.456, "electrons": "12 σ, 12 π", "spin": 0, "S²": 0.0, "highest_filled_level_eV": -2.37, "dipole_D": -0.69, "starts_tried": 10}, {"distance_Å": 0.15, "screening": 0.405, "electrons": "12 σ, 12 π", "spin": 0, "S²": 0.0, "highest_filled_level_eV": -4.63, "dipole_D": -0.9, "starts_tried": 5}, {"distance_Å": 0.2, "screening": 0.323, "electrons": "12 σ, 12 π", "spin": 0, "S²": 0.0, "highest_filled_level_eV": -10.38, "dipole_D": -1.2, "starts_tried": 5}, {"distance_Å": 0.25, "screening": 0.256, "electrons": "12 σ, 12 π", "spin": 0, "S²": 0.0, "highest_filled_level_eV": -9.81, "dipole_D": -1.46, "starts_tried": 5}, {"distance_Å": 0.3, "screening": 0.204, "electrons": "12 σ, 12 π", "spin": 0, "S²": 0.0, "highest_filled_level_eV": -8.83, "dipole_D": -1.7, "starts_tried": 5}, {"distance_Å": 0.35, "screening": 0.164, "electrons": "12 σ, 12 π", "spin": 0, "S²": 0.0, "highest_filled_level_eV": -8.03, "dipole_D": -1.88, "starts_tried": 5}, {"distance_Å": 0.4, "screening": 0.134, "electrons": "12 σ, 12 π", "spin": 0, "S²": 0.0, "highest_filled_level_eV": -7.35, "dipole_D": -1.98, "starts_tried": 5}, {"distance_Å": 0.45, "screening": 0.112, "electrons": "12 σ, 12 π", "spin": 0, "S²": 0.0, "highest_filled_level_eV": -6.78, "dipole_D": -2.01, "starts_tried": 8}, {"distance_Å": 0.5, "screening": 0.0967, "electrons": "12 σ, 12 π", "spin": 0, "S²": 0.0, "highest_filled_level_eV": -6.33, "dipole_D": -2.04, "starts_tried": 8}, {"distance_Å": 0.6, "screening": 0.0761, "electrons": "13 σ, 11 π", "spin": 2, "S²": 2.02, "highest_filled_level_eV": -5.01, "dipole_D": -0.72, "next_configuration_eV": 0.4, "starts_tried": 16}, {"distance_Å": 0.7, "screening": 0.0536, "electrons": "14 σ, 10 π", "spin": 2, "S²": 2.01, "highest_filled_level_eV": -4.42, "dipole_D": -2.12, "starts_tried": 12}, {"distance_Å": 0.8, "screening": 0.0364, "electrons": "14 σ, 10 π", "spin": 2, "S²": 2.01, "highest_filled_level_eV": -4.14, "dipole_D": -2.64, "next_configuration_eV": 0.96, "starts_tried": 11}, {"distance_Å": 0.9, "screening": 0.0251, "electrons": "14 σ, 10 π", "spin": 2, "S²": 2.02, "highest_filled_level_eV": -4.02, "dipole_D": -2.95, "next_configuration_eV": 0.77, "starts_tried": 10}, {"distance_Å": 1.0, "screening": 0.0177, "electrons": "14 σ, 10 π", "spin": 2, "S²": 2.02, "highest_filled_level_eV": -3.96, "dipole_D": -3.22, "next_configuration_eV": 0.72, "starts_tried": 11}, {"distance_Å": 1.1, "screening": 0.0129, "electrons": "14 σ, 10 π", "spin": 2, "S²": 2.03, "highest_filled_level_eV": -3.92, "dipole_D": -3.47, "next_configuration_eV": 0.72, "starts_tried": 11}, {"distance_Å": 1.2, "screening": 0.00976, "electrons": "14 σ, 10 π", "spin": 2, "S²": 2.03, "highest_filled_level_eV": -3.87, "dipole_D": -3.67, "next_configuration_eV": 0.73, "starts_tried": 11}, {"distance_Å": 1.3, "screening": 0.00758, "electrons": "14 σ, 10 π", "spin": 2, "S²": 2.04, "highest_filled_level_eV": -3.82, "dipole_D": -3.83, "next_configuration_eV": 0.73, "starts_tried": 11}, {"distance_Å": 1.4, "screening": 0.00602, "electrons": "14 σ, 10 π", "spin": 2, "S²": 2.04, "highest_filled_level_eV": -3.75, "dipole_D": -3.96, "next_configuration_eV": 0.7, "starts_tried": 11}, {"distance_Å": 1.5, "screening": 0.00483, "electrons": "14 σ, 10 π", "spin": 2, "S²": 2.04, "highest_filled_level_eV": -3.67, "dipole_D": -4.06, "next_configuration_eV": 0.64, "starts_tried": 11}, {"distance_Å": 1.6, "screening": 0.00389, "electrons": "14 σ, 10 π", "spin": 2, "S²": 2.04, "highest_filled_level_eV": -3.59, "dipole_D": -4.14, "next_configuration_eV": 0.55, "starts_tried": 11}, {"distance_Å": 1.8, "screening": 0.00244, "electrons": "14 σ, 10 π", "spin": 2, "S²": 2.03, "highest_filled_level_eV": -3.4, "dipole_D": -4.35, "next_configuration_eV": 0.29, "starts_tried": 12}, {"distance_Å": 2.0, "screening": 0.0014, "electrons": "15 σ, 9 π", "spin": 2, "S²": 2.01, "highest_filled_level_eV": -3.52, "dipole_D": -2.96, "next_configuration_eV": 0.01, "starts_tried": 14}, {"distance_Å": 2.2, "screening": 0.000424, "electrons": "15 σ, 9 π", "spin": 2, "S²": 2.01, "highest_filled_level_eV": -3.33, "dipole_D": -3.61, "next_configuration_eV": 0.29, "starts_tried": 14}, {"distance_Å": 2.4, "screening": -0.000257, "electrons": "15 σ, 9 π", "spin": 2, "S²": 2.01, "highest_filled_level_eV": -3.15, "dipole_D": -4.11, "spin_in_other_methods": {"ωB97M-V": 0}, "next_configuration_eV": 0.51, "starts_tried": 14}, {"distance_Å": 2.6, "screening": -0.00069, "electrons": "15 σ, 9 π", "spin": 2, "S²": 2.01, "highest_filled_level_eV": -3.02, "dipole_D": -4.49, "spin_in_other_methods": {"LDA": 0, "ωB97M-V": 0, "CCSD(T)": 0}, "next_configuration_eV": 0.35, "starts_tried": 14}]}, "convergence_with_the_basis": [{"distance_Å": 0.2, "r²SCAN_eV": {"double_zeta": 3348.2, "triple_zeta": 3321.6, "quadruple_zeta": 3320.8}, "triple_over_quadruple_in_%": 0.0}, {"distance_Å": 0.6, "r²SCAN_eV": {"double_zeta": 262.8, "triple_zeta": 261.1, "quadruple_zeta": 261.0}, "triple_over_quadruple_in_%": 0.0}, {"distance_Å": 1.0, "r²SCAN_eV": {"double_zeta": 36.65, "triple_zeta": 36.46, "quadruple_zeta": 36.45}, "triple_over_quadruple_in_%": 0.0}, {"distance_Å": 1.8, "r²SCAN_eV": {"double_zeta": 2.805, "triple_zeta": 2.793, "quadruple_zeta": 2.791}, "triple_over_quadruple_in_%": 0.1}], "against_VASP": {"about": "How close VASP's PAW files can come. These are other runs than those above: r²SCAN without spin and with Fermi smearing of 0.3 eV, for the pair and its atoms, so that both codes treat spin and occupations alike. The values are free energies. VASP had its PBE-made files, a cubic box of 11 Å and the stated cutoff. Its error is against PySCF with all electrons, and includes those of its frozen cores, its overlapping spheres, its cutoff and its box, and that of PySCF's basis. The box's reached 3.5% in tests with Cs, at 3 eV. VASP's error is given as a percentage only where the all-electron repulsion is over 3 eV. A null is a run that didn't converge or finish, as VASP's may not where its spheres overlap far.", "values": [{"distance_Å": 0.6, "all_electrons_eV": 261.6, "VASP_eV": {"Na and Al at 400 eV": 25.46, "Na_pv and Al at 400 eV": 55.53, "Na_sv_GW and Al_sv_GW at 900 eV": null}, "error_in_%": {"Na and Al at 400 eV": -90.3, "Na_pv and Al at 400 eV": -78.8}}, {"distance_Å": 0.7, "all_electrons_eV": 158.3, "VASP_eV": {"Na and Al at 400 eV": 21.59, "Na_pv and Al at 400 eV": 34.58, "Na_sv_GW and Al_sv_GW at 900 eV": null}, "error_in_%": {"Na and Al at 400 eV": -86.4, "Na_pv and Al at 400 eV": -78.2}}, {"distance_Å": 0.8, "all_electrons_eV": 94.18, "VASP_eV": {"Na and Al at 400 eV": 19.28, "Na_pv and Al at 400 eV": 25.89, "Na_sv_GW and Al_sv_GW at 900 eV": null}, "error_in_%": {"Na and Al at 400 eV": -79.5, "Na_pv and Al at 400 eV": -72.5}}, {"distance_Å": 0.9, "all_electrons_eV": 57.78, "VASP_eV": {"Na and Al at 400 eV": 17.42, "Na_pv and Al at 400 eV": 22.13, "Na_sv_GW and Al_sv_GW at 900 eV": 39.52}, "error_in_%": {"Na and Al at 400 eV": -69.8, "Na_pv and Al at 400 eV": -61.7, "Na_sv_GW and Al_sv_GW at 900 eV": -31.6}}, {"distance_Å": 1.0, "all_electrons_eV": 36.91, "VASP_eV": {"Na and Al at 400 eV": 15.48, "Na_pv and Al at 400 eV": 19.68, "Na_sv_GW and Al_sv_GW at 900 eV": 34.01}, "error_in_%": {"Na and Al at 400 eV": -58.0, "Na_pv and Al at 400 eV": -46.7, "Na_sv_GW and Al_sv_GW at 900 eV": -7.8}}, {"distance_Å": 1.1, "all_electrons_eV": 24.64, "VASP_eV": {"Na and Al at 400 eV": 13.46, "Na_pv and Al at 400 eV": 17.15, "Na_sv_GW and Al_sv_GW at 900 eV": 25.37}, "error_in_%": {"Na and Al at 400 eV": -45.4, "Na_pv and Al at 400 eV": -30.4, "Na_sv_GW and Al_sv_GW at 900 eV": 3.0}}, {"distance_Å": 1.2, "all_electrons_eV": 17.19, "VASP_eV": {"Na and Al at 400 eV": 11.49, "Na_pv and Al at 400 eV": 14.36, "Na_sv_GW and Al_sv_GW at 900 eV": 18.33}, "error_in_%": {"Na and Al at 400 eV": -33.1, "Na_pv and Al at 400 eV": -16.5, "Na_sv_GW and Al_sv_GW at 900 eV": 6.6}}, {"distance_Å": 1.3, "all_electrons_eV": 12.46, "VASP_eV": {"Na and Al at 400 eV": 9.649, "Na_pv and Al at 400 eV": 11.59, "Na_sv_GW and Al_sv_GW at 900 eV": 13.25}, "error_in_%": {"Na and Al at 400 eV": -22.5, "Na_pv and Al at 400 eV": -7.0, "Na_sv_GW and Al_sv_GW at 900 eV": 6.4}}, {"distance_Å": 1.4, "all_electrons_eV": 9.293, "VASP_eV": {"Na and Al at 400 eV": 7.976, "Na_pv and Al at 400 eV": 9.105, "Na_sv_GW and Al_sv_GW at 900 eV": 9.749}, "error_in_%": {"Na and Al at 400 eV": -14.2, "Na_pv and Al at 400 eV": -2.0, "Na_sv_GW and Al_sv_GW at 900 eV": 4.9}}, {"distance_Å": 1.5, "all_electrons_eV": 7.057, "VASP_eV": {"Na and Al at 400 eV": 6.487, "Na_pv and Al at 400 eV": 7.051, "Na_sv_GW and Al_sv_GW at 900 eV": 7.296}, "error_in_%": {"Na and Al at 400 eV": -8.1, "Na_pv and Al at 400 eV": -0.1, "Na_sv_GW and Al_sv_GW at 900 eV": 3.4}}, {"distance_Å": 1.6, "all_electrons_eV": 5.393, "VASP_eV": {"Na and Al at 400 eV": 5.181, "Na_pv and Al at 400 eV": 5.413, "Na_sv_GW and Al_sv_GW at 900 eV": 5.518}, "error_in_%": {"Na and Al at 400 eV": -3.9, "Na_pv and Al at 400 eV": 0.4, "Na_sv_GW and Al_sv_GW at 900 eV": 2.3}}, {"distance_Å": 1.8, "all_electrons_eV": 3.077, "VASP_eV": {"Na and Al at 400 eV": 3.088, "Na_pv and Al at 400 eV": 3.098, "Na_sv_GW and Al_sv_GW at 900 eV": 3.14}, "error_in_%": {"Na and Al at 400 eV": 0.3, "Na_pv and Al at 400 eV": 0.7, "Na_sv_GW and Al_sv_GW at 900 eV": 2.0}}]}, "run_times": ["a free atom's levels in PySCF, in r²SCAN and then Hartree–Fock, to choose its frozen core, 2 runs (1 atoms): 2 to 3 s each on 16 vCPUs (AMD EPYC).", "all-electron runs of a free atom in PySCF: a search of its configurations in r²SCAN, and then LDA, PBE0, ωB97M-V, Hartree–Fock, MP2 and CCSD(T), 2 runs (1 atoms): 11 to 30 s each on 16 vCPUs (AMD EPYC).", "all-electron runs of the pair at each distance in PySCF: a search of its configurations in r²SCAN, and then LDA, PBE0, ωB97M-V, Hartree–Fock, MP2 and CCSD(T) (2 atoms): 1,125 s on 16 vCPUs (AMD EPYC).", "a search of the pair's configurations, in all-electron Hartree–Fock in PySCF (2 atoms): 82 s on 16 vCPUs (AMD EPYC).", "all-electron r²SCAN single points without spin in PySCF, of the pair and its atoms (2 atoms): 29 s on 16 vCPUs (AMD EPYC)."]}